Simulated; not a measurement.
{"formula": "Y4FeGa12", "space_group": "Im-3m", "property": "phonon-limited electrical resistivity", "method": {"name": "An attempt at harmonic phonons and their coupling to each spin's electrons by linear response in PBEsol, without spin–orbit coupling, and then at the Boltzmann equation with the spins held as they came out, whose result our own script scales to the converged plasma energies", "program": "dft"}, "notes": ["Magnons and disorder of the spins are left out. They add to the resistivity and mix the two spins' currents, the more so the nearer the ordering temperature is, which isn't calculated here.", "These numbers are for spins that are held in order, which can itself make directions differ. If the real crystal orders only below 300 K, or not at all, then at 300 K its current isn't polarised, and any disordered moments may scatter more than the phonons do.", "It's in PBEsol since we don't run r²SCAN's linear response on magnets.", "The remaining notes are on the crystal's structure and ground state.", "r²SCAN puts the magnetic metals Cr, Fe and Co too low in energy beside many of their compounds, so one that has been made can seem unstable, most of all where that element is among its competing phases.", "r²SCAN can give a metal moments that are too large, or that the real one lacks, and can choose the wrong order."], "caution": "Some of these results are doubtful; see the notes after them.", "values": {"resistivity_300K_microohm_cm": null}, "structure": {"cell": {"a": 8.553}, "sites": [["Y", "8c", 0.25, 0.25, 0.25], ["Fe", "2a", 0, 0, 0], ["Ga", "12d", 0.25, 0, 0.5], ["Ga", "12e", 0.2898, 0, 0]], "relaxed_in": "r²SCAN", "starting_structure": "a measured one from the Crystallography Open Database"}, "measured": ["The measured Curie temperature is 36 K, on flux-grown crystals (Drake et al., Inorganic Chemistry, 2010)."], "ground_state": {"method": "r²SCAN", "program": "dft", "energy_above_hull_meV_per_atom": 21, "magnetic_order": "ferromagnetic"}, "notes_on_the_results": {"notes": ["No value is given. PBEsol loses or turns 49% of its moments, so the response would be of another state than the ground state's. Either state may be the real one.", "The run's numbers follow all the same. They may be far off.", "The DFT code relaxed the crystal again in PBEsol, starting from the ground state's magnetic order, where its volume is 3.2% smaller. The moments within its atoms' spheres are 50% below the ground state's, and its net moment is 1.08 μB per formula unit, against the ground state's 1.90. Linear response gave its harmonic phonons and their coupling to each spin's electrons, on a mesh that stands for a supercell 15 Å wide.", "With the spins held as they came out, the Boltzmann equation gives a perfect crystal 33.1 μΩ cm from phonons at 300 K. The mean free path, weighted by the current, is 8.77 nm.", "Carriers, in PBEsol: those of the majority spin have a plasma energy of 2.71 eV and 0.12 states per eV per atom, with λ = 0.30 and λ_tr = 0.31. Those of the minority have a plasma energy of 2.57 eV and 0.33 states per eV per atom, with λ = 0.54 and λ_tr = 0.58. λ_tr counts each collision by how much it turns the current.", "By Ziman's formula, each spin's conductivity goes as its plasma energy squared over λ_tr. If only phonons scatter, and no collision flips a spin, the current's spin polarisation is then +35%.", "By Drude's formula, the resistivity is scaled from the plasma energies on the Fermi surface's mesh to the converged ones. On half as many points along each axis of that mesh, it differs by 7%. For a spin that carries much of the current, the density of states on the mesh for the Fermi surface is 13% above the converged one, so λ is probably about as much too high. The phonons' own mesh wasn't refined."], "on_the_method": {"known_error": "It leaves out magnons and disorder of the spins, and in our tests it gave 0.24 to 0.79 times the measured resistivities of seven magnets that are ordered at 300 K, and Fe's current a polarisation of 21%, against 77% measured in a film (arXiv:2412.20531). Those runs had passed the checks that this one failed."}}, "run_times": {"this_property": ["PBEsol single point, 2 runs (17 atoms, spin-polarised): 10 s (3×3×3 k-mesh) and 24 s (7×7×7 k-mesh) on 4 vCPUs (AMD EPYC).", "PBEsol relaxation (17 atoms, 5×5×5 k-mesh, spin-polarised, 5 steps): 14 s on 16 vCPUs (AMD EPYC).", "PBEsol DFPT electron–phonon coupling with its ground state and Boltzmann resistivity (17 atoms, 4×4×4 k-mesh, 2×2×2 q-mesh, 12×12×12 fine k- and q-mesh, spin-polarised): 40 min on 60 vCPUs (Intel Xeon).", "Together these used 41 vCPU-hours."]}}